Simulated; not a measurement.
{"formula": "Pb2VF8", "space_group": "C2/m", "property": "effective masses", "method": {"name": "r²SCAN+U without spin–orbit coupling or phonons, as the bare bands' conductivity masses, averaged over each edge's carriers at 300 K", "program": "The DFT code and BoltzTraP2 26.3.1"}, "notes": ["A carrier's mass is the harmonic mean over directions.", "The distance to the next band is the least at one k-point, among the states within 0.1 eV of the edge.", "The moments are held in their order, which a real crystal may have lost at 300 K. Another order, even of nearly the same energy, can halve or double a heavy mass.", "Values are capped at 50 mₑ. A heavier mass is only rough, and the interpolation's noise can make it far too light.", "These masses can depend strongly on the U, and with the same U two codes differed by a quarter in one of our tests. Real carriers in such a crystal may hop as small polarons, which are left out.", "The remaining notes are on the crystal's structure and ground state.", "In our tests on five chlorides and bromides, the gap in r²SCAN with a U was up to 1.5 eV too narrow. We have tested no fluoride, whose gap may be several eV too narrow.", "r²SCAN+U can choose the wrong magnetic order, or give one to a crystal that really has none.", "A U can give moments to a compound with one d electron that really has none, as it does the metal SrVO₃, and VO₂, whose ions really pair."], "caution": "Some of these results are doubtful; see the notes after them.", "values": {"electron_mass_mₑ": 43, "electron_masses_by_direction_mₑ": {"along c": 15, "along b": "over 50", "normal to the bc plane": "over 50"}, "electron_density_of_states_mass_mₑ": 19, "effective_density_of_conduction_states_at_300_K_per_cm3": 2.2e+21, "distance_to_the_next_conduction_band_of_its_spin_eV": 0.0, "hole_mass_mₑ": 7.7, "hole_masses_by_direction_mₑ": {"along b": 4.8, "at 27° from the normal to the ab plane": 6.8, "at 6° from [10−1]": 32}, "hole_density_of_states_mass_mₑ": 7.3, "effective_density_of_valence_states_at_300_K_per_cm3": 5e+20, "distance_to_the_next_valence_band_of_its_spin_eV": 0.83}, "structure": {"cell": {"a": 10.349, "b": 7.516, "c": 4.749, "beta": 109.66}, "sites": [["Pb", "4i", 0.3421, 0, 0.6465], ["V", "2a", 0, 0, 0], ["F", "4i", 0.1094, 0, 0.7814], ["F", "4i", 0.4168, 0, 0.1912], ["F", "8j", 0.1141, 0.176, 0.2477]], "relaxed_in": "r²SCAN+U (U = 1 eV on V)", "starting_structure": "a calculated one from the Alexandria database"}, "ground_state": {"method": "r²SCAN+U", "program": "dft", "energy_above_hull_meV_per_atom": 0, "magnetic_order": "antiferromagnetic", "kind_of_order_is_decided_in_this_method": false}, "notes_on_the_results": {"notes": ["Electrons: 15.3 mₑ along c, 330 along b and 750 normal to the bc plane, with a harmonic mean of 43.0. Their density-of-states mass, with all bands and valleys, is 19.5 mₑ. At the edge's own wavevector, the next band of its spin lies 0.05 eV higher. Among the states within 0.1 eV of the edge, that vertical distance falls to zero.", "The gap of these bands, 1.60 eV, is well under HSE06's, 3.25, but HSE06 can overstate the gaps of such compounds, so either may be the nearer.", "The magnetic cell is twice as large as the crystal's primitive cell. That folds the bands, so the next band can be the same one, brought from another wavevector.", "The remaining notes are on the crystal's structure and ground state.", "The magnetic order is undecided, since the lowest states are too close to rank with confidence.", "The gap depends on the order: in r²SCAN+U and on the same k-points, another state, with a net moment of 1.0 μB per formula unit, has a gap that is 0.16 eV narrower."], "on_the_method": {"known_error": "We have no test on magnets or on bands as narrow as its electrons' and holes', whose masses depend strongly on the functional and the U, and whose real carriers often hop as small polarons."}}, "run_times": {"this_property": ["r²SCAN+U single point with band energies, 4 runs (22 atoms, 112 k-points, spin-polarised): from 30 s (bands at 194 k-points) to 77 s (bands at 320 k-points) on 16 vCPUs, summing to 3.1 min.", "BoltzTraP2, band interpolation and Boltzmann transport (22 atoms, 6 bands, 206 irreducible k-points): 4 s on 4 vCPUs (AMD EPYC).", "Together these used 50 vCPU-minutes."]}}